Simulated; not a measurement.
{"formula": "Mg2PtAl6", "space_group": "P-3m1", "property": "Bader charges", "method": {"name": "r²SCAN, with Bader's analysis of the density", "program": "our DFT code", "known_error": "In our tests on over 100 crystals, our DFT code's and VASP's mean charges of an element differed by 0.01 e in the median, and by about 0.3 e at most, in perchlorates, where our DFT code's match a calculation with all the electrons."}, "notes": ["A Bader charge is not an oxidation state: in a salt it's usually smaller, and in an alloy it also counts how the atoms share the space.", "Our own script averages the atoms' charges, and gives any maximum of the density on a bond between two like atoms of a non-metal or metalloid to those atoms.", "Electrons between the atoms, as in an electride, count as an atom's unless the density has a maximum there.", "The values leave out spin–orbit coupling."], "structure": {"cell": {"a": 5.431, "c": 6.249}, "sites": [["Mg", "2d", "1/3", "2/3", 0.0894], ["Pt", "1a", 0, 0, 0], ["Al", "6i", 0.1685, 0.8315, 0.6738]], "relaxed_in": "r²SCAN", "starting_structure": "a calculated one from the Alexandria database"}, "values": {"mean_charges_e": {"Mg": 1.58, "Pt": -4.39, "Al": 0.21}, "mean_basin_volumes_Å3": {"Mg": 6.9, "Pt": 41.5, "Al": 17.4}}, "ground_state": {"method": "r²SCAN", "program": "our DFT code", "energy_above_hull_meV_per_atom": 99, "magnetic_order": "none"}, "run_times": {"this_property": ["Our DFT code, r²SCAN single point with Bader charges (9 atoms, 648 k-points): 19 s on 4 vCPUs (Intel Xeon)."]}}